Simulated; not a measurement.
{"formula": "Na2SO3", "space_group": "P-3", "property": "relaxed structure and ground state", "method": {"name": "r²SCAN+rVV10", "program": "dft", "in_general": "The crystal is relaxed with density functional theory in a plane-wave PAW code, using r²SCAN+rVV10, with spin. That is r²SCAN, a meta-GGA functional, with the nonlocal rVV10 term for dispersion forces. DFT starts from a learned potential's guess (PET-MAD or PET-OMat) where that lies near the starting structure, and from the starting structure too where the guess goes far. A few collinear magnetic orders are tried wherever a moment survives, and the relaxation keeps the starting symmetry unless such an order lowers it. All this is at 0 K, for perfectly ordered crystals, without zero-point energy, spin–orbit coupling or a Hubbard U."}, "structure": {"cell": {"a": 5.426, "c": 5.987}, "sites": [["Na", "1a", 0, 0, 0], ["Na", "1b", 0, 0, 0.5], ["Na", "2d", "1/3", "2/3", 0.1587], ["S", "2d", "1/3", "2/3", 0.6618], ["O", "6g", 0.1205, 0.3799, 0.7662]], "relaxed_in": "r²SCAN+rVV10", "starting_structure": "a calculated one from the Materials Project", "before_relaxation": {"space_group": "P-3", "cell": {"a": 5.523, "c": 6.199}, "sites": [["Na", "1a", 0, 0, 0], ["Na", "1b", 0, 0, 0.5], ["Na", "2d", "1/3", "2/3", 0.1659], ["S", "2d", "1/3", "2/3", 0.6649], ["O", "6g", 0.1208, 0.3823, 0.7652]]}}, "values": {"volume_Å3_per_atom": 12.72, "density_g_per_cm3": 2.74, "formation_energy_eV_per_atom": -1.852, "cohesive_energy_eV_per_atom": 4.17, "band_gap_eV": 5.37, "least_direct_gap_eV": 5.66, "magnetic_order": "none"}, "notes_on_the_results": {"notes": ["Relaxed Na₂SO₃: space group P-3, 12 atoms in the primitive cell, 12.72 Å³ per atom, 2.74 g/cm³", "Neighbours: Na1 has 6 O at 2.30 Å [NaO₆ octahedron, angles 87 to 93°]. Na2 has 6 O at 2.42 Å [NaO₆ octahedron, angles 81 to 99°]. Na3 has 6 O (3 at 2.39 and 3 at 2.73 Å) and 2 S at 2.97 and 3.01 Å [3 more O at 3.13 Å]. S has 3 O at 1.53 Å and 2 Na at 2.97 and 3.01 Å. O has 1 S at 1.53 Å and 4 Na (3 at 2.30 to 2.42 and 1 at 2.73 Å). The shortest Na–Na distance is 2.99 Å.", "Formation energy: −1.852 eV per atom, from bcc Na (space group Im-3m), orthorhombic S₈ (space group Fddd) and O₂ molecules.", "Cohesive energy: 4.17 eV per atom, from free atoms. The elements' own are Na 1.13, S 3.08, O 2.85. The calculated values leave out spin–orbit coupling, which hardly changes the cohesive energy of this crystal, though the value then rounds to 4.16. That estimate has only the changes in the elements' own cohesive energies.", "Magnetism: no moments survive from a start with parallel spins.", "Band gap (r²SCAN+rVV10): 5.37 eV, indirect, from A to a point near k = (0.33, 0.33, 0.13). The least direct gap is 5.66 eV, at a point near k = (0.29, 0.32, 0.15). Here k is in the reciprocal axes of the conventional cell."]}, "run_times": {"this_calculation": ["r²SCAN+rVV10 single point (12 atoms, 72 k-points, spin-polarised): 12 s on 4 vCPUs (Intel Xeon).", "r²SCAN+rVV10 single point (12 atoms, 324 k-points): 4 s on 16 vCPUs (AMD EPYC).", "r²SCAN+rVV10 relaxation (12 atoms, 72 k-points, 6 steps): 5 s on 16 vCPUs (AMD EPYC).", "r²SCAN+rVV10 single point with band energies (12 atoms, 72 k-points, bands at 90 k-points): 4 s on 16 vCPUs (AMD EPYC).", "r²SCAN+rVV10 single point with band energies, 2 runs (12 atoms, 72 k-points): 4 s (bands at 15 k-points) and 5 s (bands at 26 k-points) on 4 vCPUs (AMD EPYC).", "Together these used 4.9 vCPU-minutes."]}}